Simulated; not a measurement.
{"formula": "SrCu(SeO4)2", "space_group": "P-1", "property": "refractive index and optical absorption", "method": {"name": "r²SCAN by independent particles, moved to HSE06's gap, without excitons, local fields, phonons or spin–orbit coupling", "program": "dft", "known_error": "We have no test on magnets, and in our tests on 54 other crystals with direct gaps over 1.2 eV, it missed the refractive index measured below the gap by 3% on average."}, "notes": ["The onsets share the error of HSE06's gap. In our tests on nine magnetic oxides of copper, HSE06's gap was always wider than the measured one, by 1.4 eV on average.", "The remaining notes are on the crystal's structure and ground state.", "r²SCAN can choose the wrong magnetic order, or give one to a crystal that really has none."], "caution": "Some of these results are doubtful; see the notes after them.", "structure": {"cell": {"a": 4.877, "b": 4.908, "c": 7.768, "alpha": 75.76, "beta": 71.83, "gamma": 61.83}, "sites": [["Sr", "1a", 0, 0, 0], ["Cu", "1h", 0.5, 0.5, 0.5], ["Se", "2i", 0.2239, 0.2593, 0.2661], ["O", "2i", 0.121, 0.4463, 0.6602], ["O", "2i", 0.2011, 0.9265, 0.3131], ["O", "2i", 0.3082, 0.3331, 0.0416], ["O", "2i", 0.4719, 0.7583, 0.6706]], "relaxed_in": "r²SCAN", "starting_structure": "a calculated one from the Alexandria database"}, "values": {"refractive_index_at_long_wavelengths": 1.76, "electronic_permittivity": 3.11, "refractive_index_at_589_nm": 1.78, "refractive_index_at_589_nm_by_polarisation": {"at 42° from c": 1.74, "at 55° from b": 1.79, "at 15° from a": 1.82}, "birefringence_at_long_wavelengths": 0.079, "birefringence_at_589_nm": 0.086, "abbe_number": 53, "onset_of_direct_absorption_at_1_per_μm_eV": 4.26, "onset_above_band_gap_eV": 0.06, "onset_of_direct_absorption_at_10_per_μm_eV": 5.76, "direct_absorption_at_589_nm_per_μm": 0, "efficiency_of_an_ideal_solar_cell_0.5_μm_thick_by_direct_absorption_percent": 0.0}, "ground_state": {"method": "r²SCAN", "program": "dft", "energy_above_hull_meV_per_atom": 65, "magnetic_order": "antiferromagnetic", "kind_of_order_is_decided_in_this_method": false}, "notes_on_the_results": {"notes": ["Every transition is moved up by 2.88 eV, which makes the least direct gap 4.23 eV, as in HSE06. The band gap in HSE06 is 4.19 eV, and without phonons nothing is absorbed between the two.", "The transition across r²SCAN's least direct gap is forbidden or nearly so: its Kane energy 2|p|²/m is under 0.01 eV. No transition at that point up to 3.0 eV higher has a mean Kane energy of 1 eV.", "Some polarisation reaches 1 per μm at 4.24 eV, but from 4.36 to 4.84 eV none does, and only at 5.54 eV do they all. The first polarisation lies nearly perpendicular to the bc plane and the last at 58° from b, 60° apart. In between, the strongest absorption falls back to 0.00 per μm, at 4.53 eV.", "Up to 11 eV, the mean ε₂, smoothed by 0.1 eV, has peaks of 0.24 at 5.1 eV, 0.86 at 5.9 eV and 1.3 at 7.0 eV.", "The shift exceeds the gap that it corrects, so the strength of the absorption near the edge is uncertain. Where that absorption is strong, the index is uncertain too, even at long wavelengths. In a magnet one shift for all transitions is crude, and those within an ion's own shell, which colour many such crystals, are missing.", "A weaker band lies below the main absorption, and the onset at 1 per μm may be either's.", "The remaining notes are on the crystal's structure and ground state.", "The crystal's relaxation began in space group R-3 with 12 atoms in the primitive cell, and didn't keep that symmetry.", "The magnetic order is undecided, since the lowest states are too close to rank with confidence.", "Without a U, the gap in r²SCAN of a compound with moments on an open d shell can be several times too narrow."]}, "run_times": {"this_property": ["HSE06 single point with band energies (24 atoms, 30 k-points, bands at 8 k-points, spin-polarised): 83 s on 16 vCPUs (AMD EPYC).", "r²SCAN single point with independent-particle optics (24 atoms, 140 k-points, 70-point k-mesh for the optics, 188 bands, k·p interpolation between the k-points, spin-polarised): 83 s on 16 vCPUs (AMD EPYC).", "r²SCAN single point with independent-particle optics (24 atoms, 140 k-points, 1 k-point for the optics, 41 empty bands, spin-polarised): 51 s on 16 vCPUs (AMD EPYC).", "Together these used 58 vCPU-minutes."]}}